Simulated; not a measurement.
{"subject": "A step of wet etching: the Si–H bond of Si(SiH₃)F₂–H, attacked in water by H₃O⁺ (hydrolysis), with 3 further water molecules", "context": "The cluster is a free molecule that stands for one site of silicon, with no lattice to hold it. The etchant is met in acid baths. Clusters and etchants are crossed systematically, so this needn't be a workable etch, and one step's rate isn't a film's etch rate.", "cluster_smiles": "F[Si:1](F)([SiH3])[H:2]", "etchant_smiles": "[OH3+:3]", "numbered_atoms": "1 is the centre, 2 leaves it, and 3 or an atom like it attacks. Protons on N, O, S and halogens are free to move, so the names are of the starting forms.", "total_charge": 1, "method": {"search": "A learned potential (OrbMol-v2), with a correction for the solvent that we fitted to DFT, searched at random for the complexes, intermediates and saddles, with protons passing directly or by way of the other molecules. It kept only paths on which the named etchant breaks the named bond, though a water may bind the centre too, and which leave the cluster's other bonds whole. So an attack by another of the molecules, on another bond or on a capping group may be faster. Most of that search ran on a quicker network that we taught to copy the potential, which then refined the lowest. All structures are closed shells, so no path by way of radicals, or of the solid's own electrons and holes, was searched.", "structures_and_vibrations": "B3LYP-D4 in PySCF, in a C-PCM continuum of water with SMD's radii (but at least 2 Å for metals), then converged the lowest candidates, followed each saddle downhill to both its ends by relaxations in short steps, and gave the vibrations, by differences of its forces. Its basis is def2-SVP on H to F, and def2-TZVP on heavier atoms without the main groups' f functions, with diffuse functions on N, chalcogens and halogens. Every structure, vibration and energy here is from DFT or beyond. ", "energies": "Final energies are single points by PySCF, in the def2-TZVPD basis with density fitting, in SMD's continuum of water at 25 °C, with SMD18's radii for Br and I and at least 2 Å for each metal. Elements past Kr have def2's scalar-relativistic core potentials, and there is no other relativity, no spin–orbit coupling and no counterpoise correction. The second continuum is C-PCM, with 1.2 times the van der Waals radii (1.32 Å for H, and at least 2.4 Å for metals) and no surface tensions. The values in a vacuum are on the same structures. There most ions with two or more negative charges don't bind their last electrons, which only the basis holds in. CCSD(T) is a composite estimate of its basis limit in a vacuum, with ωB97M-V's solvation energy added: Hartree–Fock in quadruple zeta, MP2's correlation extrapolated from triple and quadruple zeta (both by PySCF), and Psi4's DLPNO-CCSD(T) less its local MP2 in triple zeta, with its normal cut-offs, but for a tight one on pairs and looser ones on triples. The bases are jun-cc-pV(n+d)Z for H, B to F and Al to Cl, cc-pwCVnZ for the d block, and aug-cc-pwCVnZ less its highest diffuse shell for the heavier p block, with core potentials from Cu on. The d block's outer cores and the heavier p block's d shells are correlated, and other cores are frozen. On 14 small reactions of ours, the local approximation was 0.014 eV (0.6% of their mean size) from canonical CCSD(T) on average, and at most 0.04 eV (3%), and bound every complex a little too weakly.", "charges_and_bond_orders": "Charges, Wiberg's bond orders (both in intrinsic atomic orbitals) and frontier levels are ωB97M-V's in SMD. Atoms are numbered by their lines in that point's own structure, and angles are in degrees.", "free_energies": "A free energy adds to each method's energy the zero-point and thermal terms of a rigid rotor and harmonic oscillator, with Grimme's free-rotor entropy for soft modes, at 1 mol/L. Each state is the lowest arrangement that was found for it, with no symmetry number or entropy of conformers, so values are for one bond. Changes of conformer and of hydrogen bonds, the moves of protons away from an intermediate's centre or within the reactants' and products' complexes, and a metal's uptake of water are all taken to be fast.", "barriers_and_rates": "The barrier is the largest rise in free energy along the path, from the separate reactants, their complex, or any intermediate that is reached before that rise's top. B3LYP-D4, with estimated thermal terms, judges which minima off the path are so reached. But where such a minimum seemed deep enough to raise the barrier, and its way in lay within about 30 kJ/mol of that top, ωB97M-V at 25 °C settles it for all methods. Every method's barrier is along the path that is lowest by ωB97M-V, which needn't be its own lowest. Rates are Eyring's, with no tunnelling or recrossing. The continuum is that of pure water at 25 °C at every temperature, which is a rough stand-in for a hot or concentrated bath, and its own entropy is counted in the energy. Bringing molecules together costs a gas's entropy here, so a barrier from the separate reactants probably grows too fast with temperature, by roughly 15 kJ/mol in 100 K, and these rates give no reliable activation energy."}, "known_errors": "These calculations missed their check against measurements, in every method. On 31 measured rates of molecules in water, ωB97M-V's barriers are 13 kJ/mol (17%) off on average, which is over a hundredfold in rate. It orders 49 of 53 clearly different pairs of molecules' rates rightly, but its differences are about as far off as the measured ones are large. Against 19 etch rates of Si, Ge and their compounds, each taken as one site's barrier, it's 27 kJ/mol (30%) off, and orders only 16 of 21 clear pairs rightly, so it doesn't predict selectivities. Its 22 activation energies are 30 kJ/mol (51%) too low on average. No molecule tested an oxidation, fluoride's attack on Si, or any bond of Si or Ge but Si–O, and nothing tested HfO₂, ZrO₂, a low-k film or any III–V compound but AlN. For Si–Si and Si–H bonds, ωB97M-V's barriers are 4 kJ/mol (5%) off on average against five etch rates of silicon, in baths with no oxidant. H₃O⁺ has to stay beside the bond, and one of its own few waters attacks, so its barrier is probably higher than in a bath. Water's own path also runs in such a bath, so a barrier above water's doesn't mean that this etchant slows the step. In our own tests, three new searches in place of the one, with an earlier and less thorough way of following them up, moved 102 barriers by 4 kJ/mol (6%) on average, 13 of them by over 10, and by at most 26. Converging and vibrating the structures again in a triple-zeta basis on every atom moved 21 smaller cases' barriers by 1.2 kJ/mol (1.4%) on average, and by at most 4. The forces leave out the grid's response. Adding it, on a finer grid, moved 34 structures' free energies by 0.3 kJ/mol on average (0.4% of a typical barrier), and by at most 3.", "separate_reactants": {"about": "The zero of every level is the cluster alone at 1 mol/L, and the etchant together with its waters at 1 mol/L, each in the continuum.", "cluster": {"centre": "Si2", "centre's_charge": 1.35, "centre's_neighbours": [{"atoms": "Si2–H5", "group": "H, which leaves", "length_ang": 1.476, "bond_order": 0.89, "charge": -0.18}, {"atoms": "Si2–F1", "group": "F", "length_ang": 1.621, "bond_order": 0.63, "charge": -0.59, "hydrogen_bonds_accepted": 0, "angle_from_the_leaving_atom": 107}, {"atoms": "Si2–F3", "group": "F", "length_ang": 1.621, "bond_order": 0.63, "charge": -0.59, "hydrogen_bonds_accepted": 0, "angle_from_the_leaving_atom": 107}, {"atoms": "Si2–Si4", "group": "SiH₃", "length_ang": 2.346, "bond_order": 0.95, "charge": 0.35, "angle_from_the_leaving_atom": 119}], "highest_filled_eV": -10.514, "lowest_empty_eV": 1.002}, "etchant_with_its_waters": {"molecules": "H₃O⁺ + 3 H₂O", "highest_filled_eV": -12.24, "imaginary_modes_counted_as_real_per_cm": ["30i"]}}, "mechanism": "associative: the centre takes a new group, and the bond breaks afterwards", "lowest_path_found": [{"point": "the reactants' complex", "molecules": "Si₂H₄F₂ + H₃O⁺ + 3 H₂O", "free_energy_at_25_C_kJ_per_mol": {"ωB97M-V": 33.7, "PBE0-D3(BJ)": 34.0, "r²SCAN-D4": 33.3, "LC-ωPBE-D3(BJ)": 35.5, "CCSD(T)": 36.7, "ωB97M-V in C-PCM": 39.4}, "energy_without_thermal_terms_by_ωB97M-V_kJ_per_mol": -24.1, "centre": "Si2", "centre's_charge": 1.32, "centre's_neighbours": [{"atoms": "Si2–H5", "group": "H, which leaves", "length_ang": 1.472, "bond_order": 0.89, "charge": -0.17}, {"atoms": "Si2–F1", "group": "F", "length_ang": 1.63, "bond_order": 0.61, "charge": -0.58, "hydrogen_bonds_accepted": 1, "angle_from_the_leaving_atom": 108}, {"atoms": "Si2–F3", "group": "F", "length_ang": 1.629, "bond_order": 0.61, "charge": -0.59, "hydrogen_bonds_accepted": 0, "angle_from_the_leaving_atom": 105}, {"atoms": "Si2–Si4", "group": "SiH₃", "length_ang": 2.348, "bond_order": 0.95, "charge": 0.35, "angle_from_the_leaving_atom": 121}]}, {"point": "held point 1", "what": "No lower saddle was found for this part, in which Si2–O7 forms. In its place this is the structure relaxed with Si2–O7 held apart, from which DFT falls to the bonded side when it's let go.", "force_left_on_that_bond_eV_per_ang": 0.11, "free_energy_at_25_C_kJ_per_mol": {"ωB97M-V": 53.4, "PBE0-D3(BJ)": 53.4, "r²SCAN-D4": 53.1, "LC-ωPBE-D3(BJ)": 54.7, "CCSD(T)": 56.6, "ωB97M-V in C-PCM": 64.7}, "energy_without_thermal_terms_by_ωB97M-V_kJ_per_mol": -3.0, "centre": "Si2", "centre's_charge": 1.33, "centre's_neighbours": [{"atoms": "Si2–H5", "group": "H, which leaves", "length_ang": 1.474, "bond_order": 0.89, "charge": -0.17}, {"atoms": "Si2–F1", "group": "F", "length_ang": 1.631, "bond_order": 0.61, "charge": -0.57, "hydrogen_bonds_accepted": 1, "angle_from_the_leaving_atom": 106}, {"atoms": "Si2–F3", "group": "F", "length_ang": 1.622, "bond_order": 0.63, "charge": -0.59, "hydrogen_bonds_accepted": 0, "angle_from_the_leaving_atom": 106}, {"atoms": "Si2–Si4", "group": "SiH₃", "length_ang": 2.348, "bond_order": 0.95, "charge": 0.36, "angle_from_the_leaving_atom": 121}, {"atoms": "Si2–O7", "group": "OH₂", "length_ang": 3.366, "bond_order": 0, "charge": -0.81, "hydrogen_bonds_accepted": 0, "angle_from_the_leaving_atom": 67}]}, {"point": "intermediate 1", "what": "an adduct", "molecules": "Si₂H₆OF₂ + H₃O⁺ + 2 H₂O", "free_energy_at_25_C_kJ_per_mol": {"ωB97M-V": 49.8, "PBE0-D3(BJ)": 52.0, "r²SCAN-D4": 50.7, "LC-ωPBE-D3(BJ)": 52.6, "CCSD(T)": 57.6, "ωB97M-V in C-PCM": 65.5}, "energy_without_thermal_terms_by_ωB97M-V_kJ_per_mol": -17.8, "centre": "Si2", "centre's_charge": 1.32, "centre's_neighbours": [{"atoms": "Si2–H5", "group": "H, which leaves", "length_ang": 1.472, "bond_order": 0.88, "charge": -0.2}, {"atoms": "Si2–F1", "group": "F", "length_ang": 1.673, "bond_order": 0.54, "charge": -0.63, "hydrogen_bonds_accepted": 0, "angle_from_the_leaving_atom": 98}, {"atoms": "Si2–F3", "group": "F", "length_ang": 1.635, "bond_order": 0.6, "charge": -0.6, "hydrogen_bonds_accepted": 0, "angle_from_the_leaving_atom": 115}, {"atoms": "Si2–Si4", "group": "SiH₃", "length_ang": 2.345, "bond_order": 0.94, "charge": 0.33, "angle_from_the_leaving_atom": 124}, {"atoms": "Si2–O7", "group": "OH₂", "length_ang": 2.193, "bond_order": 0.25, "charge": -0.73, "hydrogen_bonds_accepted": 0, "angle_from_the_leaving_atom": 80}]}, {"point": "saddle 1", "what": "Between the two ends of its descents, H16 moves from O6 to O9.", "unstable_mode_per_cm": "178i", "that_mode_mostly_changes": ["O9–H16", "O6–H16"], "free_energy_at_25_C_kJ_per_mol": {"ωB97M-V": 64.6, "PBE0-D3(BJ)": 62.5, "r²SCAN-D4": 57.8, "LC-ωPBE-D3(BJ)": 62.8, "CCSD(T)": 76.6, "ωB97M-V in C-PCM": 81.7}, "energy_without_thermal_terms_by_ωB97M-V_kJ_per_mol": 2.8, "note": "By ωB97M-V, with the thermal terms, it lies under a neighbouring minimum, and so is no barrier from that side.", "centre": "Si2", "centre's_charge": 1.31, "centre's_neighbours": [{"atoms": "Si2–H5", "group": "H, which leaves", "length_ang": 1.477, "bond_order": 0.87, "charge": -0.2}, {"atoms": "Si2–F1", "group": "F", "length_ang": 1.796, "bond_order": 0.4, "charge": -0.61, "hydrogen_bonds_accepted": 1, "angle_from_the_leaving_atom": 89}, {"atoms": "Si2–F3", "group": "F", "length_ang": 1.72, "bond_order": 0.48, "charge": -0.66, "hydrogen_bonds_accepted": 0, "angle_from_the_leaving_atom": 93}, {"atoms": "Si2–Si4", "group": "SiH₃", "length_ang": 2.352, "bond_order": 0.93, "charge": 0.31, "angle_from_the_leaving_atom": 126}, {"atoms": "Si2–O6", "group": "OH₂", "length_ang": 1.749, "bond_order": 0.56, "charge": -0.74, "hydrogen_bonds_accepted": 0, "angle_from_the_leaving_atom": 116}], "other_changing_bonds": [{"atoms": "O6–H16", "length_ang": 1.147, "bond_order": 0.47}, {"atoms": "O9–H16", "length_ang": 1.272, "bond_order": 0.36}], "other_imaginary_modes_counted_as_real_per_cm": ["4i"]}, {"point": "intermediate 2", "what": "an adduct", "molecules": "Si₂H₅OF₂⁻ + 2 H₃O⁺ + H₂O", "free_energy_at_25_C_kJ_per_mol": {"ωB97M-V": 71.8, "PBE0-D3(BJ)": 70.3, "r²SCAN-D4": 65.3, "LC-ωPBE-D3(BJ)": 70.8, "CCSD(T)": 84.2, "ωB97M-V in C-PCM": 90.9}, "energy_without_thermal_terms_by_ωB97M-V_kJ_per_mol": 2.7, "centre": "Si2", "centre's_charge": 1.31, "centre's_neighbours": [{"atoms": "Si2–H5", "group": "H, which leaves", "length_ang": 1.48, "bond_order": 0.86, "charge": -0.21}, {"atoms": "Si2–F1", "group": "F", "length_ang": 1.717, "bond_order": 0.48, "charge": -0.66, "hydrogen_bonds_accepted": 0, "angle_from_the_leaving_atom": 93}, {"atoms": "Si2–F3", "group": "F", "length_ang": 1.842, "bond_order": 0.37, "charge": -0.6, "hydrogen_bonds_accepted": 1, "angle_from_the_leaving_atom": 88}, {"atoms": "Si2–Si4", "group": "SiH₃", "length_ang": 2.35, "bond_order": 0.92, "charge": 0.31, "angle_from_the_leaving_atom": 125}, {"atoms": "Si2–O7", "group": "OH", "length_ang": 1.716, "bond_order": 0.63, "charge": -0.81, "hydrogen_bonds_accepted": 1, "angle_from_the_leaving_atom": 116}]}, {"point": "saddle 2", "what": "Between the two ends of its descents, Si2–H5 breaks and H13 moves from O6 to H5.", "unstable_mode_per_cm": "868i", "that_mode_mostly_changes": ["O6–H13", "H5–H13"], "free_energy_at_25_C_kJ_per_mol": {"ωB97M-V": 101.9, "PBE0-D3(BJ)": 90.8, "r²SCAN-D4": 77.8, "LC-ωPBE-D3(BJ)": 101.5, "CCSD(T)": 113.7, "ωB97M-V in C-PCM": 115.7}, "energy_without_thermal_terms_by_ωB97M-V_kJ_per_mol": 43.2, "centre": "Si2", "centre's_charge": 1.5, "centre's_neighbours": [{"atoms": "Si2–H5", "group": "H, which leaves", "length_ang": 1.695, "bond_order": 0.38, "charge": -0.28}, {"atoms": "Si2–F1", "group": "F", "length_ang": 1.68, "bond_order": 0.53, "charge": -0.63, "hydrogen_bonds_accepted": 0, "angle_from_the_leaving_atom": 178}, {"atoms": "Si2–F3", "group": "F", "length_ang": 1.638, "bond_order": 0.59, "charge": -0.6, "hydrogen_bonds_accepted": 0, "angle_from_the_leaving_atom": 88}, {"atoms": "Si2–Si4", "group": "SiH₃", "length_ang": 2.34, "bond_order": 0.9, "charge": 0.33, "angle_from_the_leaving_atom": 83}, {"atoms": "Si2–O9", "group": "OH", "length_ang": 1.689, "bond_order": 0.67, "charge": -0.83, "hydrogen_bonds_accepted": 1, "angle_from_the_leaving_atom": 84}], "other_changing_bonds": [{"atoms": "H5–H13", "length_ang": 1.004, "bond_order": 0.37}, {"atoms": "O6–H13", "length_ang": 1.225, "bond_order": 0.42}]}, {"point": "the products' complex", "molecules": "Si₂H₄OF₂ + H₃O⁺ + H₂ + 2 H₂O", "energy_without_thermal_terms_by_ωB97M-V_kJ_per_mol": -83.5, "centre": "Si2", "centre's_charge": 1.64, "centre's_neighbours": [{"atoms": "Si2–H5", "group": "H₂, which leaves", "length_ang": 4.463, "bond_order": 0, "charge": 0.01}, {"atoms": "Si2–F1", "group": "F", "length_ang": 1.615, "bond_order": 0.63, "charge": -0.58, "hydrogen_bonds_accepted": 0}, {"atoms": "Si2–F3", "group": "F", "length_ang": 1.615, "bond_order": 0.63, "charge": -0.58, "hydrogen_bonds_accepted": 0}, {"atoms": "Si2–Si4", "group": "SiH₃", "length_ang": 2.333, "bond_order": 0.93, "charge": 0.35}, {"atoms": "Si2–O6", "group": "OH", "length_ang": 1.621, "bond_order": 0.79, "charge": -0.88, "hydrogen_bonds_accepted": 1}]}], "barrier": {"range_over_the_methods_kJ_per_mol": 37.9, "that_range_as_percent_of_ωB97M-V's_barrier": 37, "by_ωB97M-V_it_runs": "from the separate reactants to saddle 2", "its_parts_by_ωB97M-V_kJ_per_mol": {"energy_in_a_vacuum": 126.3, "the_continuum": -83.0, "zero_point_energy": 1.7, "thermal_enthalpy": -5.6, "minus_T_times_entropy": 62.6}, "the_same_rise_by_the_structures'_B3LYP-D4_kJ_per_mol": 106.7}, "rates": [{"celsius": 25, "barrier_by_ωB97M-V_kJ_per_mol": 101.9, "log10_of_the_rate_per_second_with_1_mol_per_L_of_etchant": {"ωB97M-V": -5.1, "PBE0-D3(BJ)": -3.1, "r²SCAN-D4": -0.8, "LC-ωPBE-D3(BJ)": -5.0, "CCSD(T)": -7.1, "ωB97M-V in C-PCM": -7.5}, "log10_of_the_dilute_rate_constant_from_the_separate_reactants_by_ωB97M-V_L_per_mol_s": -5.1}, {"celsius": 80, "barrier_by_ωB97M-V_kJ_per_mol": 113.2, "log10_of_the_rate_per_second_with_1_mol_per_L_of_etchant": {"ωB97M-V": -3.9, "PBE0-D3(BJ)": -2.2, "r²SCAN-D4": -0.3, "LC-ωPBE-D3(BJ)": -3.8, "CCSD(T)": -5.6, "ωB97M-V in C-PCM": -5.9}}, {"celsius": 160, "barrier_by_ωB97M-V_kJ_per_mol": 129.6, "log10_of_the_rate_per_second_with_1_mol_per_L_of_etchant": {"ωB97M-V": -2.7, "PBE0-D3(BJ)": -1.3, "r²SCAN-D4": 0.2, "LC-ωPBE-D3(BJ)": -2.6, "CCSD(T)": -4.1, "ωB97M-V in C-PCM": -4.3}}], "net_reaction": {"about": "That bond's reaction with the neutral reagent, between separate molecules in the continuum with no explicit water, each at 1 mol/L but for water, which is pure. Against eight measured equilibria, ωB97M-V's net reactions are 28 kJ/mol (109%) too favourable for the four in which HF replaces a borate's OH, and 6 (47%) off on average for the rest.", "smiles": "F[SiH](F)[SiH3] + O >> O[Si](F)(F)[SiH3] + [H][H]", "free_energy_at_25_C_kJ_per_mol": {"ωB97M-V": -97.5, "PBE0-D3(BJ)": -89.7, "r²SCAN-D4": -102.9, "LC-ωPBE-D3(BJ)": -93.2, "CCSD(T)": -96.3, "ωB97M-V in C-PCM": -105.3}, "energy_without_thermal_terms_by_ωB97M-V_kJ_per_mol": -83.4}, "other_saddles_or_held_points": {"about": "These are the structures' own B3LYP-D4 energies, with no thermal terms, above the reactants' complex. None is on the paths above.", "list": [{"between": ["the reactants' complex", "intermediate 2"], "is_a_saddle": true, "energy_kJ_per_mol": 61.3, "changing_bonds_ang": ["Si–F 1.72", "Si–O 1.91", "O–H 1.04", "O–H 1.51"]}, {"between": ["the products' complex", "intermediate 1"], "is_a_saddle": true, "energy_kJ_per_mol": 80.5, "changing_bonds_ang": ["Si–H 1.71", "H–H 0.97", "O–H 1.07", "O–H 1.41", "O–H 1.27"]}, {"between": ["the reactants' complex", "the products' complex"], "is_a_saddle": true, "energy_kJ_per_mol": 102.3, "changing_bonds_ang": ["Si–H 1.75", "H–H 0.93", "O–H 1.35", "O–H 1.07", "O–H 1.40"]}]}, "starts_in_the_search": 9811, "series": ["Si–H, with F or SiH₃ on the centre, in which what changes is the number of SiH₃ groups on the centre", "Si(SiH₃)–H, with H or F on the centre, in which what changes is the number of F groups on the centre", "Si(SiH₃)F₂–H with each etchant"], "structures_ang": {"the separate cluster": ["F 0.744 1.172 1.769", "Si -0.167 1.025 0.436", "F 0.447 2.118 -0.592", "Si 0.087 -1.126 -0.465", "H -1.520 1.492 0.795", "H -0.664 -1.192 -1.743", "H 1.530 -1.375 -0.700", "H -0.457 -2.113 0.500"], "the reactants' complex": ["F -0.207 -2.127 1.214", "Si -1.431 -1.204 1.769", "F -2.633 -2.295 1.908", "Si -2.105 0.392 0.185", "H -1.109 -0.817 3.153", "O 0.773 0.593 1.610", "O 0.853 2.067 -2.386", "O 0.993 -1.987 -1.418", "O 1.838 0.340 -0.756", "H -3.528 0.153 -0.167", "H -1.263 0.262 -1.027", "H -1.956 1.748 0.766", "H 1.385 0.246 2.281", "H 0.604 1.511 1.880", "H -0.106 2.163 -2.261", "H 0.569 -2.314 -0.604", "H 1.213 2.960 -2.255", "H 1.699 -2.624 -1.615", "H 1.528 -0.592 -1.058", "H 1.448 0.488 0.170", "H 1.436 1.038 -1.389"], "held point 1": ["F 0.971 -1.586 0.168", "Si -0.015 -1.990 -1.067", "F 0.914 -2.945 -1.993", "Si -0.598 -0.061 -2.272", "H -1.057 -2.863 -0.498", "O 2.729 0.709 0.182", "O -2.550 -0.281 0.343", "O 0.836 2.101 1.056", "O -0.642 0.441 2.323", "H 0.378 0.091 -3.382", "H -0.531 1.128 -1.393", "H -1.959 -0.233 -2.834", "H 3.003 0.946 -0.719", "H 1.635 1.543 0.651", "H 2.373 -0.196 0.115", "H -1.934 -0.059 1.071", "H -2.958 -1.116 0.618", "H 0.232 1.449 1.578", "H 0.311 2.454 0.313", "H -0.124 -0.335 2.596", "H -1.016 0.803 3.144"], "intermediate 1": ["F 3.137 -0.680 2.627", "Si 2.242 -0.333 1.257", "F 2.762 -1.621 0.393", "Si 0.076 -0.517 2.137", "H 2.895 0.941 0.917", "O -0.566 2.224 -0.687", "O 1.253 0.115 -0.648", "O -0.730 -1.638 -1.526", "O -2.259 0.357 -1.089", "H -0.684 -1.559 1.397", "H 0.096 -0.875 3.579", "H -0.633 0.780 1.979", "H -0.521 2.925 -1.359", "H -1.619 1.156 -0.947", "H -0.687 2.677 0.165", "H 0.731 0.949 -0.675", "H 0.652 -0.574 -1.014", "H -0.739 -2.009 -2.424", "H -0.886 -2.386 -0.924", "H -2.829 0.547 -1.857", "H -1.690 -0.479 -1.300"], "saddle 1": ["F 1.015 0.383 1.216", "Si -0.469 1.323 1.592", "F -1.985 2.040 1.974", "Si -0.235 2.714 -0.290", "H 0.084 1.588 2.936", "O -1.304 -0.201 1.391", "O 2.112 -0.421 -0.895", "O 0.435 -2.066 -1.862", "O -0.469 -2.362 0.696", "H -1.390 2.499 -1.206", "H -0.258 4.143 0.129", "H 1.014 2.482 -1.066", "H 2.248 0.346 -1.484", "H -0.197 -1.684 -2.495", "H -2.270 -0.201 1.495", "H -0.902 -1.222 1.057", "H 1.674 -0.081 -0.042", "H 1.452 -1.072 -1.355", "H 0.824 -2.839 -2.307", "H -0.208 -2.339 -0.260", "H -1.173 -3.029 0.776"], "intermediate 2": ["F -2.195 -2.357 1.222", "Si -1.242 -0.931 1.143", "F -0.177 0.563 0.973", "Si -3.023 0.570 1.458", "H -0.328 -1.387 2.215", "O 0.245 0.090 -2.229", "O -0.758 -1.296 -0.462", "O 2.288 0.664 0.904", "O 2.777 0.494 -1.617", "H -2.800 1.400 2.675", "H -3.112 1.506 0.301", "H -4.348 -0.093 1.604", "H 1.220 0.265 -2.029", "H -0.193 -0.492 -1.431", "H -0.207 0.953 -2.272", "H 2.671 -0.087 1.394", "H -1.159 -2.096 -0.840", "H 2.556 0.577 -0.081", "H 1.259 0.598 0.958", "H 3.171 1.300 -1.994", "H 3.355 -0.239 -1.892"], "saddle 2": ["F -3.360 0.185 0.056", "Si -1.756 0.228 -0.444", "F -1.839 -1.243 -1.161", "Si -1.846 2.169 -1.747", "H -0.120 0.273 -0.885", "O 1.352 -1.369 -1.201", "O 1.171 0.407 2.055", "O 2.455 -1.672 1.219", "O -1.150 0.199 1.132", "H -1.402 1.819 -3.123", "H -3.179 2.824 -1.821", "H -0.865 3.134 -1.181", "H 0.515 -0.494 -1.011", "H 0.875 -2.176 -1.465", "H 1.780 -1.563 -0.317", "H 1.599 1.206 1.697", "H 1.716 -0.404 1.755", "H 3.425 -1.609 1.242", "H 2.230 -2.482 1.709", "H 0.209 0.335 1.645", "H -1.810 0.234 1.845"], "the products' complex": ["F 0.163 1.734 -2.379", "Si -0.538 0.314 -2.064", "F -2.064 0.558 -2.532", "Si 0.465 -1.433 -3.239", "H 2.266 1.831 1.060", "O -0.508 0.055 -0.464", "O -1.298 1.590 1.515", "O 0.001 -0.216 3.126", "O 0.676 -1.576 1.200", "H -0.281 -2.680 -2.946", "H 1.871 -1.552 -2.783", "H 0.413 -1.123 -4.687", "H -0.853 0.700 0.229", "H 1.645 -1.565 1.099", "H -0.609 -0.681 3.722", "H -0.937 2.492 1.510", "H -2.260 1.697 1.603", "H 1.687 1.414 0.798", "H -0.531 0.493 2.683", "H 0.287 -1.035 0.443", "H 0.406 -1.016 2.106"]}, "run_times": ["search by a learned potential (OrbMol-v2) plus a model of solvation, 3 runs (13 to 21 atoms): 116 to 1,276 s each on 16 vCPUs (AMD EPYC, Intel Xeon).", "convergence of saddles, with the descents to their ends, by B3LYP-D4 in C-PCM water, in PySCF, 6 runs (21 atoms): 328 to 497 s each on 8 vCPUs (AMD EPYC, Intel Xeon).", "relaxation of the lowest candidates by B3LYP-D4 in C-PCM water, in PySCF, 4 runs (21 atoms): 279 to 550 s each on 8 vCPUs (AMD EPYC, Intel Xeon).", "vibrations by B3LYP-D4 in C-PCM water, in PySCF, 7 runs (21 atoms): 311 to 581 s each on 16 vCPUs (AMD EPYC, Intel Xeon).", "def2-TZVPD single points in PySCF, in four functionals in SMD water, and in ωB97M-V also in C-PCM and a vacuum, 14 runs (2 to 21 atoms): 5 to 520 s each on 4 vCPUs (AMD EPYC, Intel Xeon).", "search by a learned potential (OrbMol-v2) plus a model of solvation, 4 runs (2 to 9 atoms): 10 to 184 s each on 4 vCPUs (AMD EPYC).", "relaxation of the lowest candidates by B3LYP-D4 in C-PCM water, in PySCF, 5 runs (2 to 13 atoms): 12 to 107 s each on 4 vCPUs (AMD EPYC).", "vibrations by B3LYP-D4 in C-PCM water, in PySCF, 5 runs (2 to 13 atoms): 4 to 149 s each on 4 vCPUs (AMD EPYC, Intel Xeon)."]}